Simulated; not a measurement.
{"formula": "Sc4CoAu", "space_group": "C2/c", "property": "relaxed structure and formation energy", "method": {"name": "r²SCAN", "program": "our DFT code", "known_error": "On alloys and other crystals with few anions or none in our tests, it missed measured formation enthalpies by 0.05 eV per atom and volumes by 1.5% on average. Its competing phases and elements may have used any of our builds. Put on one zero, their energies agreed within 0.13 meV per atom in nine of ten, but about one magnetic run in fifty ended in another state."}, "notes": ["A learned potential took the relaxation's first steps, and DFT finished it. No distortion of lower symmetry was looked for, except any that an order of spins or orbitals brings, so the crystal may be unstable against one.", "The values with spin–orbit coupling rest on a further run, with no atom moved. All the others leave it out. In our tests on six compounds, our DFT code and VASP differed by 0.01 eV per atom on average in the coupling's effect on the formation energy.", "The hull is built from a list of measured and predicted phases of these elements, in the same method. Most of those were relaxed by a learned potential and then loosely by DFT, which in a few left the potential's cell as it was.", "In our tests the cohesive energies of 22 transition metals missed by 0.4 eV per atom on average, and a compound carries its elements' errors in proportion.", "The states at the Fermi level are averaged over about 0.1 eV.", "A label such as Sc1 counts that element's sites, in the structure's order.", "The formation energy is relative to hcp Sc (ferromagnetic in r²SCAN, unlike the real metal; the moments lower that metal by about 40 meV per Sc atom), ferromagnetic fcc Co (lower in r²SCAN than its usual form) and fcc Au.", "Our list of phases has no other structure of this formula, so none was compared.", "r²SCAN puts the magnetic metals Cr, Fe and Co too low in energy beside many of their compounds, so one that has been made can seem unstable, most of all where that element is among its competing phases. In our tests, the formation energies of CoSb, Co₂P, Zr₂Co, HfCo₂, FeGe, FeSi and Cr₃Si lay about 0.1 to 0.2 eV per atom above measured ones, but those of Pt's alloys with Cr or Fe (CrPt₃, FePt, FePt₃ and Fe₃Pt) lay about as far below."], "structure": {"cell": {"a": 7.976, "b": 11.403, "c": 5.545, "beta": 105.09}, "sites": [["Sc", "8f", 0.1056, 0.1664, 0.0411], ["Sc", "8f", 0.2047, 0.4228, 0.4047], ["Co", "4e", 0, 0.0017, 0.25], ["Au", "4e", 0, 0.6336, 0.25]], "relaxed_in": "r²SCAN", "before_relaxation": {"source": "a calculated one from the Alexandria database", "space_group": "C2/c", "cell": {"a": 7.996, "b": 11.51, "c": 5.535, "beta": 105.57}, "sites": [["Sc", "8f", 0.1053, 0.1682, 0.0426], ["Sc", "8f", 0.2062, 0.4215, 0.4004], ["Co", "4e", 0, 0.0012, 0.25], ["Au", "4e", 0, 0.6317, 0.25]]}}, "values": {"formation_energy_eV_per_atom": -0.406, "energy_above_hull_meV_per_atom": 50, "cohesive_energy_eV_per_atom": 4.45, "band_gap_eV": 0.0, "states_at_fermi_level_per_eV_per_atom": 0.87, "unenhanced_sommerfeld_coefficient_mJ_per_K2_per_mol_of_atoms": 2.04, "density_g_per_cm3": 5.94, "volume_Å3_per_atom": 20.29, "magnetic_order": "none", "formation_energy_with_spin_orbit_eV_per_atom": -0.424, "band_gap_with_spin_orbit_eV": 0.0, "states_at_fermi_level_with_spin_orbit_per_eV_per_atom": 0.83, "dimensions_of_bonding": 3, "is_polar": false, "nearest_neighbours_Å": {"Sc–Co": 2.47, "Sc–Au": 2.79}, "neighbours": {"Sc1": "2 Co at 2.47 and 2.51 Å (68° apart), 2 Au at 2.79 and 3.08 Å and 8 Sc at 3.11 to 3.52 Å", "Sc2": "2 Co at 2.76 and 2.85 Å, 2 Au at 2.89 and 2.91 Å and 8 Sc at 3.14 to 3.52 Å", "Co": "8 Sc at 2.47 to 2.85 Å and 2 Co at 2.77 Å", "Au": "8 Sc at 2.79 to 3.08 Å"}, "lowest_mixture_of_other_formulas": [{"formula": "Sc2Au", "space_group": "Pnma", "share_of_atoms": 0.5, "formation_energy_eV_per_atom": -0.715, "structure_is_from": "the Materials Project"}, {"formula": "ScCo", "space_group": "Pm-3m", "share_of_atoms": 0.333, "formation_energy_eV_per_atom": -0.295, "structure_is_from": "the Materials Project"}, {"formula": "Sc", "share_of_atoms": 0.167}], "energy_above_that_mixture_meV_per_atom": 50}, "notes_on_the_results": {"notes": ["No lower state came from starting with parallel or opposed spins. The first, coarse run had moments, which died in the relaxation."]}, "run_times": {"relaxation_and_ground_state": ["The learned potential PET-OMat, first guess at the structure, which DFT may not use (12 atoms): 7 s on 4 vCPUs (AMD EPYC).", "Our DFT code, r²SCAN single point, 4 runs (12 atoms): from 14 s (192 k-points, light settings) to 33 s (36 k-points, spin-polarised) on 4 vCPUs (AMD EPYC), summing to 94 s.", "Our DFT code, r²SCAN single point, 9 runs: from 19 s (12 atoms, 200 k-points, spin-polarised, light settings) to 1.8 min (24 atoms, 96 k-points, spin-polarised, light settings) on 16 vCPUs (AMD EPYC), summing to 8.0 min.", "Our DFT code, r²SCAN relaxation, 2 runs (12 atoms, 200 k-points, spin-polarised, 6 steps): 48 to 54 s each on 16 vCPUs (AMD EPYC).", "Our DFT code, r²SCAN single point with band energies (12 atoms, 200 k-points, bands at 265 k-points): 21 s on 16 vCPUs (AMD EPYC).", "Our DFT code, r²SCAN single point with density of states (12 atoms, 90 k-points, 720-point k-mesh for the density of states): 15 s on 16 vCPUs (AMD EPYC).", "Our DFT code, r²SCAN+SOC single point with density of states (12 atoms, 90 k-points, 720-point k-mesh for the density of states): 69 s on 16 vCPUs (AMD EPYC).", "Together these used 3.2 vCPU-hours."]}}